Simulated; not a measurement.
{"formula": "Li3LuSb2", "space_group": "P-3m1", "property": "spin–orbit splittings at the band edges", "method": {"name": "r²SCAN with spin–orbit coupling", "program": "dft", "known_error": "In our tests on 11 semiconductors with no atom heavier than tellurium, r²SCAN's split-off energies were typically 5% under the measured ones (in Carrier and Wei, arXiv:cond-mat/0403409), while its gaps are usually too narrow, and its spin splittings have had only one test against measurement (Sakano et al., arXiv:1205.3005)."}, "notes": ["The bands, and so the gap, were made self-consistent with spin–orbit coupling, with no atom moved."], "caution": "The crystal's structure or ground state is in some doubt; see the notes after the results.", "structure": {"cell": {"a": 4.496, "c": 7.077}, "sites": [["Li", "1a", 0, 0, 0], ["Li", "2d", "1/3", "2/3", 0.1489], ["Lu", "1b", 0, 0, 0.5], ["Sb", "2d", "1/3", "2/3", 0.7437]], "relaxed_in": "r²SCAN", "starting_structure": "a calculated one, made by putting other elements into a structure from the Materials Project or the Crystallography Open Database and relaxing it with the learned potential PET-OMat"}, "values": {"r²SCAN_gap_without_the_coupling_eV": 0.05, "r²SCAN_gap_with_the_coupling_eV": 0.0}, "ground_state": {"method": "r²SCAN", "program": "dft", "energy_above_hull_meV_per_atom": 0, "magnetic_order": "none"}, "notes_on_the_results": {"notes": ["With the coupling any gap is under 0.05 eV in this functional, so there are no band edges to tell of.", "The remaining notes are on the crystal's structure and ground state.", "In r²SCAN, a gap as narrow as this crystal's is often half the real one, or less."]}, "run_times": {"this_property": ["r²SCAN+SOC single point with band energies (6 atoms, 288 k-points, with a search for the band edges over many further k-points): 12 s on 16 vCPUs (Intel Xeon)."]}}